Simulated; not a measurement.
{"formula": "Fr2AgCl7", "space_group": "I4/mmm", "property": "electric field gradients and quadrupole couplings", "method": {"name": "r²SCAN+rVV10", "program": "dft", "known_error": "These runs use's own PAW data, which differ from the ground state's."}, "notes": ["The gradients are for atoms at rest. Vzz is the tensor's principal value of largest size. A coupling is the size of eQVzz/h, for the isotope's tabulated quadrupole moment Q (Stone, IAEA, INDC(NDS)-0833, 2021). A site's number counts its element's sites in the structure's order.", "We haven't compared a gradient at Fr with measurement, so the known error doesn't cover it.", "The values leave out spin–orbit coupling.", "The remaining notes are on the crystal's structure and ground state.", "Nearly all the compounds of Fr from which the hull is built are copies of like elements' compounds, so a missing competing phase is likelier than usual.", "DFT overbinds the Cl₃⁻ ion. In our test of the free ion, Cl⁻ and Cl₂ bind by 1.07 eV in CCSD(T), but by 1.50 in r²SCAN and 1.29 in HSE06. So a crystal that holds it can seem more stable than it is, by about that difference for each ion. In our tests on three salts of Br₃⁻ and I₃⁻, which are measured from the solid halogens, r²SCAN and HSE06 differed by under 0.1 eV, against 0.6 to 0.7 for those of F₃⁻.", "r²SCAN+rVV10 puts Cu's and Ag's filled d levels too high, so such a compound's gap is typically 1 to 2 eV too narrow, and can close."], "structure": {"cell": {"a": 7.634, "c": 10.447}, "sites": [["Fr", "4d", 0, 0.5, 0.25], ["Ag", "2a", 0, 0, 0], ["Cl", "2b", 0, 0, 0.5], ["Cl", "4e", 0, 0, 0.2809], ["Cl", "8h", 0.2155, 0.2155, 0]], "relaxed_in": "r²SCAN+rVV10", "starting_structure": "a guess, made by putting other elements into another crystal's structure, with its cell estimated from like compounds, by learned potentials and a fit to DFT's volumes"}, "values": {"sites": {"Fr": {"Vzz_1e21_V_per_m2": -0.19, "asymmetry": 0.0}, "Ag": {"Vzz_1e21_V_per_m2": -5.54, "asymmetry": 0.0}, "Cl1": {"Vzz_1e21_V_per_m2": 53.3, "asymmetry": 0.0, "Vzz_axis": "along c (towards a neighbouring Cl)", "isotope": "35Cl", "quadrupole_coupling_size_MHz": 105, "highest_NQR_line_MHz": 52.6}, "Cl2": {"Vzz_1e21_V_per_m2": 27.6, "asymmetry": 0.0, "Vzz_axis": "along c (towards a neighbouring Cl)", "isotope": "35Cl", "quadrupole_coupling_size_MHz": 54.6, "highest_NQR_line_MHz": 27.3}, "Cl3": {"Vzz_1e21_V_per_m2": 25.1, "asymmetry": 0.08, "Vzz_axis": "at right angles to c (towards a neighbouring Ag)", "isotope": "35Cl", "quadrupole_coupling_size_MHz": 49.6, "highest_NQR_line_MHz": 24.8}}}, "ground_state": {"method": "r²SCAN+rVV10", "program": "dft", "energy_above_hull_meV_per_atom": 6, "magnetic_order": "none"}, "notes_on_the_results": {"notes": ["By Löwdin's projections in the DFT code, Cl1's p orbital along the axis of Vzz holds 1.09 electrons, and the two across it 1.91 each on average; Cl2's p orbital along the axis of Vzz holds 1.47 electrons, and the two across it 1.97 each on average; Cl3's p orbital along the axis of Vzz holds 1.55 electrons, and the two across it 1.97 each on average. These counts move charge from anions to cations, so they compare only between sites with like neighbours, and to about 0.03 electron. In our tests such counts followed large changes of a gradient, but not always those of about 10%.", "The remaining notes are on the crystal's structure and ground state.", "The crystal's relaxation began in space group C2/m with 10 atoms in the primitive cell, and ended within 0.03 Å of the higher symmetry of space group I4/mmm."]}, "run_times": {"this_property": ["r²SCAN+rVV10 single point with electric field gradients (10 atoms, 5×5×5 k-mesh): 17 s on 4 vCPUs (Intel Xeon).", "r²SCAN+rVV10 single point (10 atoms, 5×5×5 k-mesh): 19 s on 16 vCPUs (Intel Xeon).", "Together these used 6.2 vCPU-minutes."]}}